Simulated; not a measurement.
{"formula": "KSr(BH4)3", "space_group": "Pna2_1", "property": "band gap under pressure", "method": {"name": "r²SCAN, from cells of slightly less and more volume with the shape and atoms relaxed, at 0 K", "program": "dft", "known_error": "In our tests of r²SCAN on nine mostly stiff crystals without moments, the gap's dE/d ln V was on average 1.0 eV from the measured one and its dE/dP 7 meV per GPa, though a soft crystal's error per GPa can be many times that."}, "notes": ["The remaining notes are on the crystal's structure and ground state.", "The gap in r²SCAN is typically 20 to 30% too narrow, by our tests."], "caution": "The crystal's structure or ground state is in some doubt; see the notes after the results.", "values": {"gap_slope_with_pressure_meV_per_GPa": null, "gap_slope_with_log_volume_eV": null, "least_direct_gap_slope_with_log_volume_eV": null, "hydrostatic_bulk_modulus_GPa": null}, "structure": {"cell": {"a": 8.133, "b": 8.059, "c": 11.247}, "sites": [["K", "4a", 0.025, 0.0084, -0.0176], ["Sr", "4a", 0.0312, 0.4959, 0.2523], ["B", "4a", 0.0594, 0.3961, 0.5138], ["B", "4a", 0.1522, 0.8282, 0.7066], ["B", "4a", 0.2536, 0.7823, 0.3169], ["H", "4a", 0.0004, 0.7059, 0.0811], ["H", "4a", 0.0509, 0.5163, -0.0248], ["H", "4a", 0.0111, 0.8015, 0.6759], ["H", "4a", 0.2077, 0.7433, 0.2178], ["H", "4a", 0.1811, 0.7066, 0.395], ["H", "4a", 0.1525, 0.9516, 0.7691], ["H", "4a", 0.1329, 0.3231, 0.435], ["H", "4a", 0.1565, 0.483, 0.5687], ["H", "4a", 0.1005, 0.2495, 0.8249], ["H", "4a", 0.2312, 0.9313, 0.3293], ["H", "4a", 0.2627, 0.3525, 0.1186], ["H", "4a", 0.2904, 0.2116, 0.262]], "relaxed_in": "r²SCAN", "starting_structure": "a calculated one from the Materials Project"}, "ground_state": {"method": "r²SCAN", "program": "dft", "energy_above_hull_meV_per_atom": 0, "band_gap_eV": 6.59, "magnetic_order": "none"}, "notes_on_the_results": {"notes": ["Under pressure the structure rearranges, with atoms moving by up to 0.13 Å, so the numbers that follow may be far off, and don't count as results. With 2% less and more volume (steps of 0.02 in ln V), and the shape and atoms relaxed, the pressure changes by +0.30 and −0.28 GPa, which is a bulk modulus of 14.4 GPa. Each 1% of volume changes a by 0.33%, b by 0.42% and c by 0.25%. The r²SCAN gap changes by −23 meV when squeezed and by +17 meV when stretched, so dE/d ln V is 0.99 eV and dE/dP is −68.5 meV per GPa. The least direct gap changes by −19 meV when squeezed and by +11 meV when stretched, so its dE/d ln V is 0.75 eV and its dE/dP is −51.8 meV per GPa.", "The remaining notes are on the crystal's structure and ground state.", "The crystal's relaxation moved far from the starting structure."]}, "run_times": {"this_property": ["r²SCAN relaxation in a fixed cell, 8 runs (68 atoms, 72 k-points): from 37 s (1 step) to 99 s (6 steps) on 16 vCPUs (AMD EPYC), summing to 8.8 min.", "r²SCAN single point with band energies, 3 runs (68 atoms, 18 k-points): from 36 s (bands at 45 k-points) to 44 s (bands at 44 k-points) on 16 vCPUs (AMD EPYC), summing to 1.9 min.", "Together these used 2.9 vCPU-hours."]}}